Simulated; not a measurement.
{"formula": "ErBiW2O9", "space_group": "Pnma", "property": "orbital make-up of the electronic states", "method": {"name": "r²SCAN, with Löwdin's projections of the states", "program": "our DFT code", "known_error": "In our tests on 61 crystals, our DFT code and VASP agreed within 0.05 eV on a centre and 1 point on a share nine times in ten, but another choice of orbitals often changes a share by 10 to 60% of itself, and typically moves a centre by 0.1 eV, or by 0.3 for an early metal's d and 0.7 for a metal's p."}, "notes": ["Our DFT code projects the states on free atoms' orbitals, made orthogonal by Löwdin's method, and our own script averages over energy, so counts and shares are approximate.", "A shell's centre is the mean energy of the middle 80% of its filled states, over all its element's atoms, and its marks are the means around their 10% and 90% points. Its count includes its share of the bonds, so a formally empty shell has one too.", "What a shell has below the lowest energy that is counted, as in the 2s bands of N, O and F, is left out, so its count can be short.", "Energies are from the valence-band top, and states are counted down to −12 eV, or −17 for Bi 6s. A shell may have gaps between its marks, so its centre is a mean and needn't be a level. Weight in a distant band can pull a mark far out, and the centre too.", "The shares of the highest filled and the lowest empty state are means over any states that are degenerate with them. Those within 0.3 eV can differ, since a flatter band nearby can outweigh that state.", "The rest of the states lies in shells that aren't named, such as most elements' outer s, or in no orbital, as between the atoms. Most metals' empty p shells aren't projected on, so their neighbours' counts and shares take in part of that weight.", "The d shell of Er is wide enough to take in part of the neighbours' states, so its weight in the filled states can be too high.", "These states are calculated without spin–orbit coupling, which would split Bi 6p and W 5d.", "The remaining notes are on the crystal's structure and ground state.", "Er is calculated as trivalent, with its 4f electrons held in the core, so their moment and levels are left out. Its PAW file is pslibrary's, regenerated with an added f projector that was set by agreement with VASP.", "The gap in r²SCAN is usually too narrow, but the 4f levels that are left out, above all Pr's and Tb's, can really lie inside a wide gap, and make the real one narrower still.", "The ground state's values with spin–orbit coupling are our DFT code's without it, plus the changes that VASP finds in r²SCAN, since our DFT code can't add it with our PAW files that hold 4f electrons in the core."], "caution": "The crystal's structure or ground state is in some doubt; see the notes after the results.", "values": {"filled_shells": {"Er 5d": {"electrons_per_atom": 1.1, "centre_eV": -3.52, "lower_mark_eV": -5.1, "upper_mark_eV": -1.5}, "Bi 6s": {"electrons_per_atom": 1.8, "centre_eV": -7.91, "lower_mark_eV": -9.7, "upper_mark_eV": -0.9}, "Bi 6p": {"electrons_per_atom": 1.3, "centre_eV": -3.12, "lower_mark_eV": -5.2, "upper_mark_eV": -0.9}, "W 5d": {"electrons_per_atom": 3.1, "centre_eV": -4.36, "lower_mark_eV": -5.6, "upper_mark_eV": -2.6}, "O 2p": {"electrons_per_atom": 4.8, "centre_eV": -2.62, "lower_mark_eV": -5.1, "upper_mark_eV": -0.8}}, "shares_within_0.3_eV_of_the_valence_band_top_percent": {"O 2p": 83, "Bi 6s": 10, "Bi 6p": 5, "W 5d": 1, "the rest": 2}, "shares_within_0.3_eV_of_the_conduction_band_bottom_percent": {"W 5d": 63, "O 2p": 23, "Er 5d": 6, "Bi 6p": 4, "the rest": 3}, "shares_of_the_highest_filled_state_percent": {"O 2p": 85, "Bi 6s": 10, "Bi 6p": 3, "the rest": 1}, "shares_of_the_lowest_empty_state_percent": {"W 5d": 68, "O 2p": 22, "Er 5d": 8, "the rest": 1}}, "structure": {"cell": {"a": 31.866, "b": 5.627, "c": 3.935}, "sites": [["Er", "4c", 0.1678, 0.25, 0.2371], ["Bi", "4c", 0.0277, 0.25, 0.7872], ["W", "4c", 0.2937, 0.25, 0.2957], ["W", "4c", 0.4199, 0.25, 0.7906], ["O", "4c", 0.2387, 0.25, 0.229], ["O", "4c", 0.2975, 0.25, 0.7482], ["O", "4c", 0.426, 0.25, 0.2453], ["O", "8d", 0.0292, 0.5213, 0.2383], ["O", "8d", 0.1141, 0.5012, 0.2366], ["O", "8d", 0.1788, 0.0283, 0.7326]], "relaxed_in": "r²SCAN", "starting_structure": "a calculated one from the Materials Project"}, "ground_state": {"method": "r²SCAN", "program": "our DFT code", "energy_above_hull_meV_per_atom": 2, "magnetic_order_without_4f_moments": "none"}, "notes_on_the_results": {"notes": ["The remaining notes are on the crystal's structure and ground state.", "Learned potentials relaxed some other structures of this formula and put them higher, and DFT didn't calculate them, so one may still be lower."]}, "run_times": {"this_property": ["Our DFT code, r²SCAN single point with density of states (52 atoms, 105 k-points, 420-point k-mesh for the density of states): 3.6 min on 16 vCPUs (AMD EPYC)."]}}